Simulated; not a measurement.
{"formula": "TlMnVF6", "space_group": "C2", "property": "magnetic ground state among collinear orders", "method": {"name": "r²SCAN+U (U = 1.7 eV on Mn and 1 eV on V)", "program": "dft", "known_error": "On oxides and halides with a U in our tests, it told rightly whether a magnet has a net moment or is an antiferromagnet in 158 of 184, missed measured ordered moments by 0.3 μB on average, and gave an order to 10 of 11 that really have none. Its competing phases and elements may have used any of our builds. Put on one zero, their energies agreed within 0.13 meV per atom in nine of ten, but about one magnetic run in fifty ended in another state."}, "notes": ["The moments are spins alone, and a site's is that within a sphere whose radius is about 0.4 of its atom's shortest bond.", "A label such as F1 counts that element's sites, in the structure's order.", "The values with spin–orbit coupling rest on a further run, with no atom moved and the spins started along c. All the others leave it out.", "The crystal's structure is within 0.1 Å of space group P312.", "In our tests on five chlorides and bromides, the gap in r²SCAN with a U was up to 1.5 eV too narrow. We have tested no fluoride, whose gap may be several eV too narrow.", "With a U, an order of the d orbitals can distort a crystal far more than it really does."], "caution": "Some of these results are doubtful; see the notes after them.", "values": {"magnetic_order": "ferromagnetic", "kind_of_order_is_decided_in_this_method": false, "net_moment_μB_per_formula_unit": 7.0, "magnetisation_T": 0.53, "site_moments_μB": {"Mn": 4.27, "V": 1.55, "F1": 0.03, "F3": 0.04}, "with_spin_orbit": {"sizes_of_spin_moments_μB": {"Mn": 4.27, "V": 1.55}, "net_spin_moment_μB_per_formula_unit": 7.0}, "without_it_on_the_same_k_points": {"sizes_of_spin_moments_μB": {"Mn": 4.27, "V": 1.55}, "net_spin_moment_μB_per_formula_unit": 7.0}, "list_of_orders": [{"order": "parallel spins", "energy_meV_per_magnetic_atom": 0}, {"order": "spins opposed in none of the Mn–V pairs at 3.18 Å, all of the Mn–Mn pairs at 5.87 Å and none of the Mn–V pairs at 6.32 Å", "energy_meV_per_magnetic_atom": 0.1}, {"order": "spins opposed in 1/3 of the Mn–V pairs at 3.18 Å, all of the Mn–Mn pairs at 5.87 Å and all of the Mn–V pairs at 6.32 Å", "energy_meV_per_magnetic_atom": 2.3}, {"order": "spins opposed in all of the Mn–V pairs at 3.18 Å, all of the Mn–Mn pairs at 5.87 Å and all of the Mn–V pairs at 6.32 Å", "energy_meV_per_magnetic_atom": 7.8}, {"order": "Mn opposed to V (spins opposed in all of the Mn–V pairs at 3.18 Å, none of the Mn–Mn pairs at 5.87 Å and all of the Mn–V pairs at 6.32 Å)", "energy_meV_per_magnetic_atom": 7.9}]}, "structure": {"cell": {"a": 5.535, "b": 9.509, "c": 5.87, "beta": 90.41}, "sites": [["Tl", "2a", 0, 0, 0], ["Mn", "2b", 0, 0.3304, 0.5], ["V", "2b", 0, 0.6653, 0.5], ["F", "4c", 0.1151, 0.5088, 0.6875], ["F", "4c", 0.1741, 0.7996, 0.6868], ["F", "4c", 0.2052, 0.1797, 0.6836]], "relaxed_in": "r²SCAN+U (U = 1.7 eV on Mn and 1 eV on V)", "starting_structure": "a calculated one from the Alexandria database"}, "ground_state": {"method": "r²SCAN+U", "program": "dft", "energy_above_hull_meV_per_atom": 38}, "notes_on_the_results": {"notes": ["By their coarse meshes of k-points, the list's energies can be several meV off.", "The crystal's relaxation began in space group P312 with 9 atoms in the primitive cell, and didn't keep that symmetry.", "The magnetic order is undecided, since the lowest states are too close to rank with confidence. One of them has opposed spins and no net moment, and the values are for another.", "This is the lowest state found from 13 collinear starts. The list's distances and energies, per Mn or V atom, are from rougher runs with fewer k-points, on the structure relaxed from parallel spins. With the full k-points, and relaxed only where that promised a gain, the best other state lies 0.1 meV per Mn or V atom higher. The gap depends on the order: in r²SCAN+U and on the same k-points, another state, with opposed spins and no net moment, has a gap that is 0.08 eV wider. The list leaves out further states, from +2.3 up.", "The electrons with a U may settle in several states, and this is the lowest that a search found in this cell. The orbitals with a U have less symmetry than the starting structure, and the atoms were free to follow. A run that starts from free atoms' orbitals, with high parallel spins, ends instead in a metal. That lies 48 meV per atom above the lowest state that a search of the orbitals finds, with both on a starting guess that a learned potential had relaxed and DFT hadn't."]}}